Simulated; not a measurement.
{"formula": "Rb2BiPaO6", "space_group": "Fm-3m", "property": "spin–orbit splittings at the band edges", "method": {"name": "r²SCAN with spin–orbit coupling", "program": "dft", "known_error": "In our tests on 11 semiconductors with no atom heavier than tellurium, r²SCAN's split-off energies were typically 5% under the measured ones (in Carrier and Wei, arXiv:cond-mat/0403409), while its gaps are usually too narrow, and its spin splittings have had only one test against measurement (Sakano et al., arXiv:1205.3005)."}, "notes": ["The bands, and so the gap, were made self-consistent with spin–orbit coupling, with no atom moved.", "The crystal has an inversion, which with time reversal keeps every level twofold, so no band's spins are split.", "The remaining notes are on the crystal's structure and ground state.", "Few compounds of Pa have been made, so a missing competing phase is likelier than usual.", "Where empty 5f levels set the gap, that in r²SCAN can be far narrower than a hybrid functional's, and we haven't tested it against measurement.", "With spin–orbit coupling a gap in r²SCAN is usually too narrow, so it needn't be nearer the real one than the gap without."], "values": {"r²SCAN_gap_without_the_coupling_eV": 1.93, "r²SCAN_gap_with_the_coupling_eV": 1.69, "valence_top_at": "L", "conduction_bottom_at": "X", "valence_split_off_energy_eV": 0.018, "valence_spin_splitting_meV": 0, "valence_spin_splitting_coefficient_α_eV_Å": 0, "conduction_spin_splitting_meV": 0, "conduction_spin_splitting_coefficient_α_eV_Å": 0}, "structure": {"cell": {"a": 8.588}, "sites": [["Rb", "8c", 0.25, 0.25, 0.25], ["Bi", "4a", 0, 0, 0], ["Pa", "4b", 0.5, 0.5, 0.5], ["O", "24e", 0.2477, 0, 0]], "relaxed_in": "r²SCAN", "starting_structure": "a calculated one from the Alexandria database"}, "ground_state": {"method": "r²SCAN", "program": "dft", "energy_above_hull_meV_per_atom": 0, "magnetic_order": "none"}, "notes_on_the_results": {"notes": ["Without the coupling, the valence edge at Γ is a threefold level. With it, the edge there is fourfold, counting spins, and a twofold level lies 18 meV lower, which is the split-off energy.", "Without the coupling, the conduction edge isn't a threefold level that lies clear of the other bands, so it gets no split-off energy."]}, "run_times": {"this_property": ["r²SCAN+SOC single point with band energies (10 atoms, 4×4×4 k-mesh, with a search for the band edges over many further k-points): 7 s on 16 vCPUs (AMD EPYC)."]}}